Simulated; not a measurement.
{"formula": "Bi2(SeO4)(TeO3)2", "space_group": "C2/c", "property": "band gap under pressure", "method": {"name": "r²SCAN, from cells of slightly less and more volume with the shape and atoms relaxed, at 0 K", "program": "dft", "known_error": "In our tests of r²SCAN on nine mostly stiff crystals without moments, the gap's dE/d ln V was on average 1.0 eV from the measured one and its dE/dP 7 meV per GPa, though a soft crystal's error per GPa can be many times that."}, "notes": ["The slopes leave out spin–orbit coupling, which can change them.", "The remaining notes are on the crystal's structure and ground state.", "With spin–orbit coupling a gap in r²SCAN is usually too narrow, so it needn't be nearer the real one than the gap without."], "caution": "The crystal's structure or ground state is in some doubt; see the notes after the results.", "values": {"gap_slope_with_pressure_meV_per_GPa": -49.0, "gap_slope_with_log_volume_eV": 1.68, "least_direct_gap_slope_with_log_volume_eV": 1.93, "hydrostatic_bulk_modulus_GPa": 34.3}, "structure": {"cell": {"a": 16.073, "b": 7.671, "c": 8.178, "beta": 112.18}, "sites": [["Bi", "8f", 0.184, 0.1519, 0.1485], ["Te", "8f", 0.1165, 0.4293, 0.4641], ["Se", "4e", 0, 0.9019, 0.25], ["O", "8f", 0.0146, 0.2195, 0.9253], ["O", "8f", 0.0916, 0.0226, 0.309], ["O", "8f", 0.1302, 0.3753, 0.2495], ["O", "8f", 0.1954, 0.2711, 0.6201], ["O", "8f", 0.2012, 0.3857, 0.0039]], "relaxed_in": "r²SCAN", "starting_structure": "a measured one from the Crystallography Open Database"}, "ground_state": {"method": "r²SCAN", "program": "dft", "energy_above_hull_meV_per_atom": 21, "band_gap_eV": 3.98, "band_gap_with_spin_orbit_eV": 3.69, "magnetic_order": "none"}, "notes_on_the_results": {"notes": ["With 2% less and more volume (steps of 0.02 in ln V), and the shape and atoms relaxed, the pressure changes by +0.74 and −0.63 GPa, which is a bulk modulus of 34.3 GPa. Each 1% of volume changes a by 0.24%, b by 0.57% and c by 0.17%, and the angles too.", "The r²SCAN gap changes by −33 meV when squeezed and by +34 meV when stretched, so dE/d ln V is 1.68 eV and dE/dP is −49.0 meV per GPa.", "The least direct gap changes by −39 meV when squeezed and by +38 meV when stretched, so its dE/d ln V is 1.93 eV and its dE/dP is −56.3 meV per GPa.", "The remaining notes are on the crystal's structure and ground state.", "The ground state's band edges weren't searched for again with spin–orbit coupling, so its gap with that may be too wide.", "Without spin–orbit coupling, a wide gap in r²SCAN of an oxide of Bi is typically within about 10% of the measured edge of absorption."]}, "run_times": {"this_property": ["r²SCAN relaxation in a fixed cell, 7 runs (30 atoms, 100 k-points): from 33 s (2 steps) to 78 s (6 steps) on 16 vCPUs (AMD EPYC), summing to 7.0 min.", "r²SCAN single point with band energies, 3 runs (30 atoms, 3×3×3 k-mesh): from 15 s to 17 s (both of those: bands at 34 k-points) on 16 vCPUs (AMD EPYC), summing to 48 s.", "Together these used 2.1 vCPU-hours."]}}